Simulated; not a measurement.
{"formula": "Ba3Ca3Mo2N8", "space_group": "P2_12_12_1", "property": "elastic stiffness", "method": {"name": "r²SCAN, from the stresses under strains of about 1% with the atoms relaxed, at 0 K", "program": "dft", "known_error": "In our tests of r²SCAN on semiconductors and insulators without moments, the bulk modulus was typically 6% from the measured one (167 crystals), and the shear modulus 4%, mostly too high (57)."}, "notes": ["The constants are the independent ones, in Voigt's notation, with x along a and y in the plane of a and b.", "The first three moduli are a polycrystal's, as Hill's means of Reuss's and Voigt's bounds, and they give the sound speeds and the Debye temperature. The hydrostatic bulk modulus is a single crystal's, in the limit of zero pressure. The minimum conductivity is Cahill's estimate of what vibrations alone would carry in the same solid fully disordered, at high temperature, and isn't the crystal's.", "An elastically stable crystal can still have unstable vibrations.", "The remaining notes are on the crystal's structure and ground state.", "The gap in r²SCAN is typically 20 to 30% too narrow, by our tests."], "values": {"bulk_modulus_GPa": 67.7, "shear_modulus_GPa": 31.9, "young_modulus_GPa": 82.6, "poisson_ratio": 0.3, "elastically_stable": true, "elastic_constants_GPa": {"C11": 130, "C12": 36.9, "C13": 33.5, "C22": 134, "C23": 42.3, "C33": 121, "C44": 30.7, "C55": 27.6, "C66": 19.0}, "density_g_per_cm3": 4.76, "hydrostatic_bulk_modulus_GPa": 67.6, "bulk_modulus_bounds_GPa": [67.6, 67.8], "shear_modulus_bounds_GPa": [30.1, 33.6], "universal_anisotropy_index": 0.57, "bulk_over_shear_modulus": 2.12, "young_moduli_along_x_y_z_GPa": [115, 114, 104], "linear_compressibilities_along_x_y_z_per_TPa": [5.07, 4.4, 5.32], "longitudinal_sound_speed_km_per_s": 4.81, "transverse_sound_speed_km_per_s": 2.59, "mean_sound_speed_km_per_s": 2.89, "debye_temperature_K": 327, "minimum_lattice_thermal_conductivity_W_per_m_K": 0.8}, "structure": {"cell": {"a": 9.628, "b": 10.256, "c": 11.806}, "sites": [["Ba", "4a", 0.0648, 0.0081, 0.3661], ["Ba", "4a", 0.0709, 0.5168, 0.6285], ["Ba", "4a", 0.1154, 0.7207, 0.8959], ["Ca", "4a", 0.1417, 0.2068, 0.116], ["Ca", "4a", 0.2227, 0.1322, 0.6505], ["Ca", "4a", 0.211, 0.6282, 0.3566], ["Mo", "4a", 0.0486, 0.3453, 0.3601], ["Mo", "4a", 0.0377, 0.8472, 0.6276], ["N", "4a", 0.0546, 0.9834, 0.0809], ["N", "4a", 0.0754, 0.468, 0.9425], ["N", "4a", 0.0792, 0.242, 0.7858], ["N", "4a", 0.0706, 0.739, 0.2226], ["N", "4a", 0.1301, 0.2474, 0.4764], ["N", "4a", 0.1332, 0.7487, 0.5204], ["N", "4a", 0.1837, 0.4058, 0.2605], ["N", "4a", 0.1724, 0.9195, 0.7239]], "relaxed_in": "r²SCAN", "starting_structure": "a calculated one from the Materials Project"}, "ground_state": {"method": "r²SCAN", "program": "dft", "energy_above_hull_meV_per_atom": 15, "magnetic_order": "none"}, "run_times": {"this_property": ["r²SCAN relaxation in a fixed cell for the elastic constants (64 atoms, 3×3×3 k-mesh, 6 steps): 8 s on one H100 GPU.", "r²SCAN relaxation in a fixed cell for the elastic constants, 6 runs (64 atoms, 3×3×3 k-mesh): from 68 s (3 steps) to 2.8 min (6 steps) on 16 vCPUs (AMD EPYC), summing to 13 min.", "Together these used 3.5 vCPU-hours and 8 s of an H100."]}}